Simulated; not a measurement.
{"formula": "CaNiAl", "space_group": "Pnma", "property": "plasma frequency and Fermi velocity", "method": {"name": "r²SCAN", "program": "The DFT code and BoltzTraP2 26.3.1", "known_error": "In our tests on 28 metals, its plasma frequencies missed the measured ones by 13% in the median and were mostly too high, most of all in the magnets Fe and FeSn, at 1.7 and 2.6 times the measured."}, "notes": ["BoltzTraP2 interpolated the bands from 1092 irreducible k-points. The sums over the Fermi surface are at 300 K, without spin–orbit coupling. The plasma frequency is Drude's, unscreened. All electrons are taken to have one mean free path λ, which isn't calculated. Correlations that make electrons heavier are left out."], "caution": "The crystal's structure or ground state is in some doubt; see the notes after the results.", "values": {"plasma_frequency_eV": 3.76, "rms_fermi_velocity_1e5_m_per_s": 4.52, "resistivity_times_mean_free_path_1e-16_ohm_m2": 16.5, "lowest_plasma_frequency_eV": 2.44, "highest_plasma_frequency_eV": 4.83, "resistivity_times_mean_free_path_along_best_axis_1e-16_ohm_m2": 9.95, "resistivity_times_mean_free_path_along_worst_axis_1e-16_ohm_m2": 40.7}, "structure": {"cell": {"a": 6.966, "b": 4.102, "c": 7.8}, "sites": [["Ca", "4c", 0.0295, 0.25, 0.173], ["Ni", "4c", 0.2893, 0.25, 0.8748], ["Al", "4c", 0.1343, 0.25, 0.5565]], "relaxed_in": "r²SCAN", "starting_structure": "a calculated one from the Alexandria database"}, "ground_state": {"method": "r²SCAN", "program": "dft", "energy_above_hull_meV_per_atom": 109, "magnetic_order": "none"}, "notes_on_the_results": {"notes": ["The plasma frequency is 4.83 eV along b, 3.64 along a and 2.44 along c, with a root mean square of 3.76. On their own k-mesh, these sums have 0.49 states per eV and atom at the Fermi level.", "The resistivity times λ is 9.95 × 10⁻¹⁶ Ω m² along b, 17.6 along a and 40.7 along c, with a harmonic mean of 16.5.", "The remaining notes are on the crystal's structure and ground state.", "Another structure of this formula, one built by analogy with a form of CaPdAl, in space group Pbcm, lies 42 meV per atom below the crystal."]}, "run_times": {"this_property": ["r²SCAN single point with band energies, 7 runs (12 atoms, 224 k-points): from 8 s (bands at 168 k-points) to 26 s (bands at 320 k-points) on 16 vCPUs, summing to 2.1 min.", "BoltzTraP2, band interpolation and Boltzmann transport, 4 runs (12 atoms, 8 bands): from 4 s (69 irreducible k-points) to 12 s (1,092 irreducible k-points) on 4 vCPUs (AMD EPYC), summing to 28 s.", "Together these used 35 vCPU-minutes."]}}